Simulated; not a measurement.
{"formula": "K2InP2S7", "space_group": "C2/m", "property": "relaxed structure and formation energy", "method": {"name": "r²SCAN+rVV10", "program": "dft", "known_error": "On compounds with a large volume per atom in our tests, it missed measured formation enthalpies by 0.06 eV per atom and volumes by 1.7% on average. Its competing phases and elements may have used one too. Put on one zero, their energies agreed within 0.13 meV per atom in nine of ten, but about one magnetic run in fifty ended in another state."}, "notes": ["A learned potential took the relaxation's first steps, and DFT finished it. No distortion of lower symmetry was looked for, except any that an order of spins or orbitals brings, so the crystal may be unstable against one.", "The hull is built from a list of measured and predicted phases of these elements, in the same method. Most of those were relaxed by a learned potential and then loosely by DFT, which in a few left the potential's cell as it was.", "A label such as P1 counts that element's sites, in the structure's order.", "The formation energy is relative to bcc K, fcc In, black P (measured enthalpies usually start from red P or else from white P, which lies higher) and orthorhombic S₈.", "Our list of phases has no other structure of this formula, so none was compared.", "The gap in r²SCAN+rVV10 is typically 20 to 30% too narrow, by our tests."], "caution": "Some of these results are doubtful; see the notes after them.", "values": {"formation_energy_eV_per_atom": -0.839, "energy_above_hull_meV_per_atom": 0, "cohesive_energy_eV_per_atom": 3.6, "band_gap_eV": 2.31, "gap_is_direct": false, "least_direct_gap_eV": 2.33, "density_g_per_cm3": 2.62, "volume_Å3_per_atom": 25.33, "magnetic_order": "none", "dimensions_of_bonding": 3, "is_polar": false, "nearest_neighbours_Å": {"P–S": 1.98, "In–S": 2.56, "K–S": 3.2}, "neighbours": {"K": "8 S at 3.20 to 3.59 Å [1 more S at 3.99 Å]", "In": "6 S (2 at 2.56, 2 at 2.58 and 2 at 2.76 Å) [InS₆ octahedron, angles 76 to 100°]", "P1": "3 S (1 at 1.98 and 2 at 2.05 Å) and 1 P at 2.29 Å", "P2": "4 S (1 at 1.99, 2 at 2.06 and 1 at 2.11 Å)", "S1": "1 P at 1.98 Å and 2 K at 3.36 Å", "S2": "1 P at 1.99 Å and 4 K (2 at 3.29 and 2 at 3.47 Å)", "S3": "1 P at 2.11 Å, 2 In at 2.76 Å and 2 K at 3.59 Å", "S4 and S5": "1 P at 2.05 to 2.06 Å, 1 In at 2.56 to 2.58 Å (P–S–In 92 to 98°) and 2 K at 3.20 to 3.44 Å"}, "shortest_distances_of_other_pairs_Å": {"K–P": 3.79}, "lowest_mixture_of_other_formulas": [{"formula": "K5In3(P2S6)3S", "space_group": "P-1", "share_of_atoms": 0.531, "formation_energy_eV_per_atom": -0.807, "structure_is_by_analogy": true}, {"formula": "K2InP2S8", "space_group": "Cc", "share_of_atoms": 0.361, "formation_energy_eV_per_atom": -0.78, "structure_is_by_analogy": true}, {"formula": "K4P2S6", "space_group": "P2_1/c", "share_of_atoms": 0.088, "formation_energy_eV_per_atom": -1.123, "structure_is_from": "the Materials Project"}, {"formula": "KIn5S8", "space_group": "C2/m", "share_of_atoms": 0.021, "formation_energy_eV_per_atom": -0.894, "structure_is_from": "the Materials Project"}], "energy_above_that_mixture_meV_per_atom": -12}, "measured": ["Measured at 100 K: a = 14.114 Å, b = 10.607 Å, c = 8.582 Å and β = 109.01° (Rothenberger et al., Inorganic Chemistry, 2009; COD 4314710). The relaxed volume is 0.1% larger. In the measured cell, the relaxed fractional coordinates put every atom within 0.04 Å of its measured place.", "Measured: volume 25.31 Å³/atom (100 K, diffraction)."], "structure": {"cell": {"a": 14.069, "b": 10.632, "c": 8.605, "beta": 109.15}, "sites": [["K", "8j", 0.1713, 0.2157, 0.6592], ["In", "4g", 0, 0.3116, 0], ["P", "4i", 0.0625, 0, 0.9419], ["P", "4i", 0.3893, 0, 0.6801], ["S", "4i", 0.006, 0, 0.6989], ["S", "4i", 0.267, 0, 0.4805], ["S", "4i", 0.3575, 0, 0.9032], ["S", "8j", 0.029, 0.3378, 0.3077], ["S", "8j", 0.1467, 0.1563, 0.0374]], "relaxed_in": "r²SCAN+rVV10", "before_relaxation": {"source": "a measured one from the Crystallography Open Database", "space_group": "C2/m", "cell": {"a": 14.114, "b": 10.607, "c": 8.582, "beta": 109.01}, "sites": [["K", "8j", 0.1696, 0.2186, 0.659], ["In", "4g", 0, 0.3112, 0], ["P", "4i", 0.061, 0, 0.9419], ["P", "4i", 0.3891, 0, 0.6833], ["S", "4i", 0.0054, 0, 0.6978], ["S", "4i", 0.2673, 0, 0.4847], ["S", "4i", 0.3588, 0, 0.9064], ["S", "8j", 0.0296, 0.3395, 0.3062], ["S", "8j", 0.1453, 0.1572, 0.0364]]}}, "notes_on_the_results": {"notes": ["In a separate calculation of its elastic constants at 0 K, a strain lowered the structure's energy, so it came out mechanically unstable. These values are for it undistorted.", "No moments survive from a start with parallel spins.", "The band gap is indirect, from Γ to the zone-boundary point k = (1, 0, 0). The least direct gap lies at Γ. Here k is in the reciprocal axes of the conventional cell."]}, "run_times": {"relaxation_and_ground_state": ["r²SCAN+rVV10 single point, 2 runs (24 atoms): 12 s (18 k-points, spin-polarised) and 13 s (75 k-points) on 16 vCPUs (AMD EPYC).", "r²SCAN+rVV10 relaxation (24 atoms, 18 k-points, 7 steps): 20 s on 16 vCPUs (AMD EPYC).", "r²SCAN+rVV10 single point with band energies, 3 runs (24 atoms, 18 k-points): from 11 s (bands at 17 k-points) to 24 s (bands at 68 k-points) on 16 vCPUs (AMD EPYC), summing to 47 s.", "Together these used 25 vCPU-minutes."]}}